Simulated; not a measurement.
{"formula": "TlIn2GaCl6", "space_group": "R3", "property": "spin–orbit splittings at the band edges", "method": {"name": "r²SCAN with spin–orbit coupling", "program": "dft", "known_error": "In our tests on 11 semiconductors with no atom heavier than tellurium, r²SCAN's split-off energies were typically 5% under the measured ones (in Carrier and Wei, arXiv:cond-mat/0403409), while its gaps are usually too narrow, and its spin splittings have had only one test against measurement (Sakano et al., arXiv:1205.3005)."}, "notes": ["The bands, and so the gap, were made self-consistent with spin–orbit coupling, with no atom moved.", "Coordinates of k are in the reciprocal axes of the conventional cell.", "The remaining notes are on the crystal's structure and ground state.", "Without spin–orbit coupling, the gap in r²SCAN+rVV10 of a halide of Tl or Pb is typically about 10% too narrow."], "caution": "The crystal's structure or ground state is in some doubt; see the notes after the results.", "values": {"r²SCAN_gap_without_the_coupling_eV": 2.49, "r²SCAN_gap_with_the_coupling_eV": 2.48, "valence_top_at": "near k = (0, 0.53, 0.89)", "conduction_bottom_at": "near k = (0.51, −0.04, 0.47)", "valence_spin_splitting_meV": 1, "valence_spin_splitting_coefficient_α_eV_Å": "under 0.05", "conduction_spin_splitting_meV": 10, "conduction_spin_splitting_coefficient_α_eV_Å": 0.14}, "structure": {"cell": {"a": 7.643, "c": 17.302}, "sites": [["Tl", "3a", 0, 0, 0], ["In", "3a", 0, 0, 0.2366], ["In", "3a", 0, 0, 0.754], ["Ga", "3a", 0, 0, 0.5329], ["Cl", "9b", 0.0313, 0.6051, 0.9826], ["Cl", "9b", 0.0714, 0.399, 0.814]], "relaxed_in": "r²SCAN+rVV10", "starting_structure": "a calculated one from the Alexandria database"}, "ground_state": {"method": "r²SCAN+rVV10", "program": "dft", "energy_above_hull_meV_per_atom": 104, "magnetic_order": "none"}, "notes_on_the_results": {"notes": ["Without the coupling, neither edge is a threefold level that lies clear of the other bands, so no split-off energy is given.", "Spins at the valence edge: the band's two branches lie 1.2 meV apart. The edge lies 0.048 Å⁻¹ from the zone-boundary point k = (0, 0.5, 1), where time reversal makes them meet, and under 1 meV higher than the band there. Near that point they have no splitting that is linear in k, or one with a coefficient under 0.05 eV Å. The fit gives about 0.027, which is too small to be resolved here.", "Spins at the conduction edge: the band's two branches lie 9.6 meV apart. The edge lies 0.036 Å⁻¹ from the zone-boundary point k = (0.5, 0, 0.5), where time reversal makes them meet, and 1.1 meV lower than the band there. Near that point they part by 2αk, with a linear coefficient α of 0.14 eV Å roughly along [1 2 0], 0.09 roughly along [1 0 0], and next to nothing at right angles to both. The spins mix Rashba's pattern with a radial one. Their component along any one axis makes up at most 69% of their squared length, with each direction of k weighted by its splitting squared. The points that are equivalent to it, or nearly, have other axes, and over them all the share is 43%. Rashba's pattern makes up 33% of the spins' squared length, with the same weights.", "The remaining notes are on the crystal's structure and ground state.", "The crystal's relaxation moved far from the starting structure."]}, "run_times": {"this_property": ["r²SCAN single point, 2 runs (10 atoms): 4 s (50 k-points) and 5 s (5×5×5 k-mesh) on 4 vCPUs (AMD EPYC).", "r²SCAN single point with band energies, 2 runs (10 atoms, 50 k-points): 6 s (bands at 14 k-points) and 8 s (bands at 42 k-points) on 4 vCPUs (AMD EPYC).", "r²SCAN+SOC single point with band energies (10 atoms, 50 k-points, with a search for the band edges over many further k-points): 15 s on 16 vCPUs (AMD EPYC).", "Together these used 5.5 vCPU-minutes."]}}